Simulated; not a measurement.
{"formula": "Ca5InSn4", "space_group": "P4/mmm", "property": "Mössbauer parameters", "of": {"nucleus": "119Sn"}, "method": {"name": "r²SCAN", "program": "dft", "known_error": "In our tests its isomer shifts missed 27 measured ones by 0.12 mm/s on average, and its splittings were typically a quarter off, and too large for tin(II)."}, "notes": ["The parameters are for atoms at rest. Velocities are for the γ ray of 23.87 keV. The splitting has the sign of eQVzz, for the excited level's tabulated quadrupole moment Q of −132 mb (Stone, IAEA, INDC(NDS)-0833, 2021). A site's number counts its element's sites in the structure's order.", "The isomer shift is against CaSnO₃ or SnO₂, from the density at the nucleus by a straight line that is fitted to the measured shifts of 27 sites. How well it ranks similar crystals hasn't been tested.", "Spin–orbit coupling is left out, which can move the gradients at and beside In and Sn. In our tests it moved some heavy elements' by next to nothing, and Bi's in Bi₂Se₃ by over half."], "values": {"sites": {"Sn1": {"isomer_shift_mm_per_s": 2.19, "quadrupole_splitting_mm_per_s": 2.01, "Vzz_1e21_V_per_m2": -24.3, "asymmetry": 0, "Vzz_axis": "along c"}, "Sn2": {"isomer_shift_mm_per_s": 2.17, "quadrupole_splitting_mm_per_s": 2.1, "Vzz_1e21_V_per_m2": -25.3, "asymmetry": 0, "Vzz_axis": "along c"}}, "mean_isomer_shift_mm_per_s": 2.18}, "structure": {"cell": {"a": 3.473, "c": 22.93}, "sites": [["Ca", "1a", 0, 0, 0], ["Ca", "2g", 0, 0, 0.1996], ["Ca", "2g", 0, 0, 0.3973], ["In", "1d", 0.5, 0.5, 0.5], ["Sn", "2h", 0.5, 0.5, 0.0995], ["Sn", "2h", 0.5, 0.5, 0.2985]], "relaxed_in": "r²SCAN", "starting_structure": "a calculated one from the Alexandria database"}, "ground_state": {"method": "r²SCAN", "program": "dft", "energy_above_hull_meV_per_atom": 74, "magnetic_order": "none"}, "notes_on_the_results": {"notes": ["By Löwdin's projections, Sn1's valence shell holds 1.50 s and 3.02 p electrons, of which the p orbital along the axis of Vzz holds 1.24 electrons, and the two across it 0.89 each on average; Sn2's valence shell holds 1.49 s and 3.02 p electrons, of which the p orbital along the axis of Vzz holds 1.24 electrons, and the two across it 0.89 each on average. These counts move charge from anions to cations, so they compare only between sites with like neighbours, and to about 0.03 electron. In our tests such counts followed large changes of a gradient, but not always those of about 10%. In a few test crystals an s electron was worth about +3.6 mm/s of shift, and a p electron −0.4."]}, "run_times": {"this_property": ["r²SCAN single point with electric field gradients, 2 runs (10 atoms): 10 s (676 k-points) and 17 s (1,444 k-points) on 16 vCPUs (AMD EPYC).", "r²SCAN single point (10 atoms, 392 k-points): 45 s on 4 vCPUs (AMD EPYC).", "Together these used 10 vCPU-minutes."]}}